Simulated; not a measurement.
{"formula": "AgHfTeO6", "space_group": "C2/c", "property": "orbital make-up of the electronic states", "method": {"name": "r²SCAN, with Löwdin's projections of the states", "program": "our DFT code", "known_error": "In our tests on 61 crystals, our DFT code and VASP agreed within 0.05 eV on a centre and 1 point on a share nine times in ten, but another choice of orbitals often changes a share by 10 to 60% of itself, and typically moves a centre by 0.1 eV, or by 0.3 for an early metal's d and 0.7 for a metal's p."}, "notes": ["Our DFT code projects the states on free atoms' orbitals, made orthogonal by Löwdin's method, and our own script averages over energy, so counts and shares are approximate.", "A shell's centre is the mean energy of the middle 80% of its filled states, over all its element's atoms, and its marks are the means around their 10% and 90% points. Its count includes its share of the bonds, so a formally empty shell has one too.", "What a shell has below the lowest energy that is counted, as in the 2s bands of N, O and F, is left out, so its count can be short.", "Energies are from the valence-band top, and states are counted down to −12 eV, or −17 for Te 5s. A shell may have gaps between its marks, so its centre is a mean and needn't be a level. Weight in a distant band can pull a mark far out, and the centre too.", "The shares of the highest filled and the lowest empty state are means over any states that are degenerate with them. Those within 0.3 eV can differ, since a flatter band nearby can outweigh that state.", "The rest of the states lies in shells that aren't named, such as most elements' outer s, or in no orbital, as between the atoms. Most metals' empty p shells aren't projected on, so their neighbours' counts and shares take in part of that weight.", "These states are calculated without spin–orbit coupling, which would split Hf 5d and Te 5p.", "The remaining notes are on the crystal's structure and ground state.", "r²SCAN can choose the wrong magnetic order, or give one to a crystal that really has none."], "caution": "The crystal's structure or ground state is in some doubt; see the notes after the results.", "structure": {"cell": {"a": 5.194, "b": 9.693, "c": 9.493, "beta": 91.56}, "sites": [["Ag", "4a", 0, 0, 0], ["Hf", "4e", 0, 0.3007, 0.25], ["Te", "4e", 0, 0.6265, 0.25], ["O", "8f", 0.1499, 0.4747, 0.3575], ["O", "8f", 0.1778, 0.239, 0.8601], ["O", "8f", 0.1976, 0.1435, 0.3668]], "relaxed_in": "r²SCAN", "starting_structure": "a calculated one from the Alexandria database"}, "values": {"filled_shells": {"Ag 4d": {"electrons_per_atom": 9.4, "centre_eV": -2.68, "lower_mark_eV": -4.6, "upper_mark_eV": -1.0}, "Hf 5d": {"electrons_per_atom": 1.6, "centre_eV": -3.6, "lower_mark_eV": -6.1, "upper_mark_eV": -1.5}, "Te 5s": {"electrons_per_atom": 0.7, "centre_eV": -9.58, "lower_mark_eV": -10.0, "upper_mark_eV": -7.8}, "Te 5p": {"electrons_per_atom": 1.2, "centre_eV": -5.76, "lower_mark_eV": -6.3, "upper_mark_eV": -3.6}, "O 2p": {"electrons_per_atom": 5.0, "centre_eV": -2.84, "lower_mark_eV": -5.9, "upper_mark_eV": -0.9}}, "shares_within_0.3_eV_of_the_valence_band_top_percent": {"O 2p": 61, "Ag 4d": 32, "Hf 5d": 1, "the rest": 5}, "shares_within_0.3_eV_of_the_conduction_band_bottom_percent": {"Ag 4d": 47, "O 2p": 45, "Hf 5d": 2, "the rest": 6}, "shares_of_the_highest_filled_state_percent": {"O 2p": 64, "Ag 4d": 31, "Hf 5d": 1, "the rest": 4}, "shares_of_the_lowest_empty_state_percent": {"Ag 4d": 50, "O 2p": 38, "Hf 5d": 2, "Te 5s": 1, "Te 5p": 1, "the rest": 7}}, "ground_state": {"method": "r²SCAN", "program": "our DFT code", "energy_above_hull_meV_per_atom": 80, "magnetic_order": "antiferromagnetic"}, "notes_on_the_results": {"notes": ["The remaining notes are on the crystal's structure and ground state.", "The crystal's relaxation began in space group P-31c with 18 atoms in the primitive cell, and didn't keep that symmetry.", "Against the structure on which the magnetic orders were first compared, the lowest one's relaxation strains the crystal by up to 4.1% and shifts atoms by up to 0.48 Å.", "Without a U, the gap in r²SCAN of a compound with moments on an open d shell can be several times too narrow."]}, "run_times": {"this_property": ["Our DFT code, r²SCAN single point with density of states (36 atoms, 54 k-points, 396-point k-mesh for the density of states, spin-polarised): 2.5 min on 16 vCPUs (AMD EPYC)."]}}